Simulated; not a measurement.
{"formula": "WCl6", "space_group": "R-3", "property": "relaxed structure and ground state", "method": {"name": "rev-vdW-DF2", "program": "VASP 6.6.1", "in_general": "The crystal is relaxed with density functional theory in VASP, a plane-wave PAW code, using rev-vdW-DF2, a nonlocal van der Waals functional, with spin. DFT starts from a learned potential's guess (PET-MAD or PET-OMat) where that lies near the starting structure, and from the starting structure too where the guess goes far. A few collinear magnetic orders are tried wherever a moment survives, and the relaxation keeps the starting symmetry unless such an order lowers it. All this is at 0 K, for perfectly ordered crystals, without zero-point energy, spin–orbit coupling or a Hubbard U. VASP gives the energies, forces and stresses, and our own optimiser moves the atoms and the cell, with the stress corrected for the finite cutoff."}, "values": {"volume_Å3_per_atom": 25.35, "density_g_per_cm3": 3.71, "formation_energy_eV_per_atom": -1.041, "band_gap_eV": 1.58, "least_direct_gap_eV": 1.6, "magnetic_order": "none"}, "structure": {"cell": {"a": 6.073, "c": 16.668}, "sites": [["W", "3a", 0, 0, 0], ["Cl", "18f", 0.0035, 0.3113, 0.0798]], "relaxed_in": "rev-vdW-DF2", "starting_structure": "a measured one from the Crystallography Open Database", "before_relaxation": {"space_group": "R-3", "cell": {"a": 6.088, "c": 16.68}, "sites": [["W", "3a", 0, 0, 0], ["Cl", "18f", 0, 0.295, 0.08]]}}, "measured": ["Measured at an unlisted temperature: a = 6.088 Å and c = 16.680 Å (Recueil des Travaux Chimiques des Pays-Bas et de la Belgique 62, 197, 1943; COD 1537510). Cells that old were often given in kX units, and so may be 0.2% too short. The relaxed volume is 0.6% smaller. In the measured cell, the relaxed fractional coordinates put every atom within 0.10 Å of its measured place. One W atom's 6 nearest Cl in the measured crystal lie at a mean of 2.24 Å, and in the relaxed one the same atoms lie at a mean of 2.30 Å. Either the calculation or the measurement may be at fault, since published coordinates are often much less sure than the cell."], "notes_on_the_results": {"notes": ["Relaxed WCl₆: space group R-3, 7 atoms in the primitive cell, 25.35 Å³ per atom, 3.71 g/cm³", "Neighbours: W has 6 Cl at 2.30 Å [WCl₆ octahedron]. Cl has 1 W at 2.30 Å.", "The strongest bonds, judged by their lengths, form separate WCl₆ groups, and the shortest contact between those is Cl–Cl at 3.48 Å.", "Formation energy: −1.041 eV per atom, from bcc W (space group Im-3m) and Cl₂ molecules.", "Magnetism: no moments survive from a start with parallel spins.", "Band gap (rev-vdW-DF2): 1.58 eV, indirect, from a point near k = (0.14, 0, 0) to Γ. At their nearest, the two edges' k-points lie 0.17 Å⁻¹ apart. The least direct gap is 1.60 eV, at Γ. Here k is in the reciprocal axes of the conventional cell."]}, "run_times": {"this_calculation": ["VASP, rev-vdW-DF2 single point (7 atoms, 3×3×3 k-mesh, spin-polarised, light settings): 31 s on 16 vCPUs (AMD EPYC).", "The learned potential PET-OMat, finite-difference Hessian to precondition DFT's relaxation, 2 runs (7 atoms): 9 to 12 s each on 4 vCPUs (AMD EPYC).", "VASP, rev-vdW-DF2 relaxation, 2 runs (7 atoms): 81 s (5×5×5 k-mesh, 3 steps) and 2.0 min (3×3×3 k-mesh, 5 steps) on 16 vCPUs (AMD EPYC).", "VASP, rev-vdW-DF2 single point with band energies (7 atoms, 4×4×4 k-mesh, bands at 152 k-points): 69 s on 16 vCPUs (AMD EPYC).", "Together these used 82 vCPU-minutes."]}}